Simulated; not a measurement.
{"formula": "Cu3PSe4", "space_group": "I-42m", "property": "point defect", "of": {"defect": "Sb on Se's site"}, "method": {"name": "HSE06 supercell at one k-point, with the atoms held where r²SCAN left them after a search in PBEsol, and corrected for its size", "program": "VASP 6.6.1, with our DFT code for the band gap and the permittivities, our DFT code for the step to the valence-band top, and pydefect 0.10.1 for the correction", "known_error": "Only two deep acceptors' levels were checked, which were 0.06 and 0.13 eV deeper than measured. Any check of this hybrid's levels against measurement, here or in the notes, used r²SCAN's step from the supercell's highest filled level to the valence-band top. None was repeated with the hybrid's own step, which is used here. That step is calculated in our DFT code, and is taken to be the same in VASP."}, "notes": ["Charges from +1 to −1 were calculated, in a supercell of 48 atoms whose images lie 10.2 Å apart. There, at one mean-value k-point, away from Γ, VASP relaxed nine defect structures with PBEsol, and then, with r²SCAN, the best at each charge that the defect held. A relaxation stops, often at its first step in the second functional, once it is predicted to gain under 4 meV more in the first or 8 meV in the second, and that gain is counted. One that runs out of steps may have up to 50 meV left. The size correction (after Kumagai and Oba) uses a static permittivity of 14.1 to 14.2 by axis, from our DFT code's perturbation theory with r²SCAN. That functional gives this crystal a direct gap of only 0.28 eV, so the permittivity is a rough one, from a coarse k-mesh that avoids the points of high symmetry.", "Only the nearest neighbours are listed, so longer bonds may be left out.", "The remaining notes are on the crystal's structure and ground state.", "r²SCAN puts Cu's and Ag's filled d levels too high, so such a compound's gap is typically 0.6 to 1.1 eV too narrow, and can close."], "caution": "Some of these results are doubtful; see the notes after them.", "structure": {"cell": {"a": 5.497, "c": 10.826}, "sites": [["Cu", "2a", 0, 0, 0], ["Cu", "4d", 0, 0.5, 0.25], ["P", "2b", 0, 0, 0.5], ["Se", "8i", 0.239, 0.239, 0.3767]], "relaxed_in": "r²SCAN", "starting_structure": "a calculated one from the Open Quantum Materials Database"}, "values": {"host_band_gap_eV": 0.95, "stable_charges": [0], "further_charges_may_be_stable": true, "transition_levels": []}, "ground_state": {"method": "r²SCAN", "program": "our DFT code", "energy_above_hull_meV_per_atom": 0, "magnetic_order": "none"}, "notes_on_the_results": {"notes": ["VASP then ran HSE06 on two of the defect's structures and on the perfect cell, with the atoms held. Those are the states that were stable in r²SCAN or might become so, and the hybrid hasn't tested any other charge. The valence-band top is the perfect cell's highest level, moved by HSE06's own step from its k-point to the true top, and the gap of 1.0 eV is HSE06's by our DFT code. The step from the perfect cell's highest filled level to the valence-band top is 0.19 eV, by two HSE06 runs in our DFT code on r²SCAN's structures: the perfect supercell at its one k-point, and the crystal's own cell on a k-mesh. Having only one k-point shifts that level, usually downwards through the exact exchange, and counting the step from it cancels that error.", "A charge of −1 isn't counted, since its last carriers may belong to the host, and stay near the defect only in so small a cell. But it may be a real state of the defect.", "As the Fermi level rises through the gap, the defect's charge seems to go from 0 to −1. (0/−1) isn't settled, and came out 0.79 eV above the valence-band top and 0.16 eV below the conduction-band bottom. No positive state was found to be stable in the gap.", "Counting from the valence-band top, the study from r²SCAN's energies, in the same gap, has no level in the gap.", "At a charge of −1, it has 3 Cu at 2.45 to 2.50 Å and 1 P at 2.49 Å, where Se had 1 P at 2.29 Å and 3 Cu at 2.38 to 2.43 Å. At a charge of 0, with one unpaired electron and 53% of the atoms' spin on one Sb and two Cu, it has 3 Cu at 2.50 Å and 1 P at 2.53 Å, where Se had 1 P at 2.29 Å and 3 Cu at 2.38 to 2.43 Å.", "Not every starting structure settled in the search for a distortion that traps a hole at a charge of −1, so a lower state at a charge of 0 may have been missed.", "Another form of this crystal is 4 meV per atom lower, so this one may be unstable to a distortion that this supercell can't hold."]}, "run_times": {"this_property": ["Our DFT code, r²SCAN single point (8 atoms, 75 k-points): 7 s on 4 vCPUs (AMD EPYC).", "Our DFT code, HSE06 single point with band energies (8 atoms, 5×5×5 k-mesh, bands at 3 k-points): 78 s on 16 vCPUs (AMD EPYC).", "Our DFT code, HSE06 single point (8 atoms, 5×5×5 k-mesh): 36 s on 16 vCPUs (AMD EPYC).", "Our DFT code, r²SCAN single point with band energies (8 atoms, 147 k-points, bands at 4 k-points): 11 s on 4 vCPUs (AMD EPYC).", "Our DFT code, r²SCAN DFPT permittivity and Born charges with their ground state (8 atoms, 75 k-points): 13 min on 4 vCPUs (AMD EPYC).", "Our DFT code, r²SCAN DFPT Γ-point phonons with their ground state (8 atoms, 75 k-points): 15 min on 16 vCPUs (AMD EPYC).", "pydefect, finite-size charge corrections, 10 runs: 2 to 3 s each on 4 vCPUs, summing to 21 s.", "Our DFT code, HSE06 single point of the perfect supercell for the step to the valence-band top (48 atoms, 1 k-point): 25 s on 16 vCPUs (Intel Xeon).", "Our DFT code, HSE06 single point with band edges for the step to the valence-band top (8 atoms, 125 k-points): 32 s on 16 vCPUs (Intel Xeon).", "Its runs, timed or not, include those on the perfect crystal, and the semilocal search for the defect's structures."]}}